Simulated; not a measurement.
{"formula": "Ba4B11O20F", "space_group": "Cmc2_1", "property": "Bader charges", "method": {"name": "r²SCAN, with Bader's analysis of the density", "program": "our DFT code", "known_error": "In our tests on over 100 crystals, our DFT code's and VASP's mean charges of an element differed by 0.01 e in the median, and by about 0.3 e at most, in perchlorates, where our DFT code's match a calculation with all the electrons."}, "notes": ["A Bader charge is not an oxidation state: in a salt it's usually smaller, and in an alloy it also counts how the atoms share the space.", "Our own script averages the atoms' charges, and gives any maximum of the density on a bond between two like atoms of a non-metal or metalloid to those atoms.", "The remaining notes are on the crystal's structure and ground state.", "The gap in r²SCAN is typically 20 to 30% too narrow, by our tests."], "values": {"mean_charges_e": {"Ba": 1.7, "B": 2.43, "O": -1.63, "F": -0.85}, "mean_basin_volumes_Å3": {"Ba": 25.9, "B": 1.4, "O": 15.0, "F": 16.8}}, "structure": {"cell": {"a": 18.841, "b": 10.727, "c": 8.648}, "sites": [["Ba", "4a", 0, 0.0845, 0], ["Ba", "4a", 0, 0.3283, 0.3689], ["Ba", "8b", 0.1728, 0.2519, 0.7037], ["B", "4a", 0, 0.3279, 0.7795], ["B", "8b", 0.0652, 0.4167, 0.0112], ["B", "8b", 0.148, 0.2536, 0.1033], ["B", "8b", 0.1627, 0.0993, 0.3143], ["B", "8b", 0.1798, 0.032, 0.0493], ["B", "8b", 0.19, 0.4671, 0.0295], ["O", "4a", 0, 0.2421, 0.6663], ["O", "4a", 0, 0.4761, 0.0544], ["O", "8b", 0.063, 0.369, 0.8481], ["O", "8b", 0.08, 0.3129, 0.1144], ["O", "8b", 0.1224, 0.4878, 0.5188], ["O", "8b", 0.1425, 0.1435, 0.0029], ["O", "8b", 0.1535, 0.0794, 0.4688], ["O", "8b", 0.1652, 0.0014, 0.214], ["O", "8b", 0.1713, 0.2185, 0.262], ["O", "8b", 0.203, 0.3409, 0.0395], ["O", "8b", 0.2434, 0.4471, 0.5291], ["F", "4a", 0, 0.0888, 0.2957]], "relaxed_in": "r²SCAN", "starting_structure": "a measured one from the Crystallography Open Database"}, "ground_state": {"method": "r²SCAN", "program": "our DFT code", "energy_above_hull_meV_per_atom": 0, "magnetic_order": "none"}, "run_times": {"this_property": ["Our DFT code, r²SCAN single point with Bader charges (72 atoms, 48 k-points): 69 s on 16 vCPUs (AMD EPYC)."]}}